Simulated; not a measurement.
{"formula": "Y3Au4Al4", "space_group": "Immm", "property": "Mössbauer parameters", "of": {"nucleus": "197Au"}, "method": {"name": "r²SCAN", "program": "dft", "known_error": "Those of linear gold(I) were 11 to 38% too small, and those of square-planar gold(III) up to 1.9 mm/s off, most of all where the measured one is near zero."}, "notes": ["Spin–orbit coupling is left out, which can move the gradients at and beside Au. In our tests it moved some heavy elements' by next to nothing, and Bi's in Bi₂Se₃ by over half.", "Where the asymmetry is near 1, the signs and Vzz's axis say little.", "The line was fitted to shifts from −1.47 to +2.45 mm/s, so one outside that range may be further off."], "values": {"sites": {"Au1": {"isomer_shift_mm_per_s": null, "quadrupole_splitting_mm_per_s": 2.06, "Vzz_1e21_V_per_m2": 17.3, "asymmetry": 0.88, "Vzz_axis": "along a"}, "Au2": {"isomer_shift_mm_per_s": null, "quadrupole_splitting_mm_per_s": 4.44, "Vzz_1e21_V_per_m2": 41.8, "asymmetry": 0.14, "Vzz_axis": "along a"}}}, "structure": {"cell": {"a": 3.748, "b": 4.513, "c": 26.704}, "sites": [["Y", "2a", 0, 0, 0], ["Y", "4j", 0.5, 0, 0.3558], ["Au", "4i", 0, 0, 0.262], ["Au", "4j", 0.5, 0, 0.0954], ["Al", "4i", 0, 0, 0.4511], ["Al", "4j", 0.5, 0, 0.1912]], "relaxed_in": "r²SCAN", "starting_structure": "a calculated one from the Alexandria database"}, "ground_state": {"method": "r²SCAN", "program": "dft", "energy_above_hull_meV_per_atom": 87, "magnetic_order": "none"}, "notes_on_the_results": {"notes": ["The parameters are for atoms at rest. Velocities are for the γ ray of 77.3 keV. The splitting has the sign of eQVzz, for the ground level's tabulated quadrupole moment Q of +547 mb (Stone, IAEA, INDC(NDS)-0833, 2021). A site's number counts its element's sites in the structure's order.", "At Au1 the isomer shift comes out as +3.90 mm/s.", "At Au2 the isomer shift comes out as +4.98 mm/s.", "By Löwdin's projections in the DFT code, Au1's d orbitals hold 9.60 electrons, and dxy + dx²−y² − (dxz + dyz)/2 − dz² is −0.05, with z along the axis of Vzz; Au2's d orbitals hold 9.56 electrons, and dxy + dx²−y² − (dxz + dyz)/2 − dz² is −0.08, with z along the axis of Vzz. These counts move charge from anions to cations, so they compare only between sites with like neighbours, and to about 0.03 electron. A positive imbalance makes Vzz more positive, but uneven p orbitals, which aren't counted, often outweigh it.", "The isomer shift is against a source in Pt, from the density at the nucleus by a straight line that is fitted to the measured shifts of 12 sites. It misses those by nearly a fifth of their range, so the shift isn't given as a value.", "The remaining notes are on the crystal's structure and ground state.", "Another structure of this formula, one built by analogy with a form of Ho₃Au₄Al₄, in space group Immm too but with its atoms arranged differently, lies 85 meV per atom below the crystal."]}, "run_times": {"this_property": ["r²SCAN single point with electric field gradients (11 atoms, 880 k-points): 2.0 min on 4 vCPUs (Intel Xeon).", "r²SCAN single point with electric field gradients on a coarser k-mesh as a check (11 atoms, 392 k-points): 50 s on 4 vCPUs (Intel Xeon).", "r²SCAN single point (11 atoms, 392 k-points): 59 s on 4 vCPUs (Intel Xeon).", "Together these used 15 vCPU-minutes."]}}